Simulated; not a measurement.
{"formula": "C8H12N2O6", "space_group": "P2_1/c", "property": "Bader charges", "method": {"name": "r²SCAN+rVV10, with Bader's analysis of the density", "program": "our DFT code", "known_error": "In our tests on over 100 crystals, our DFT code's and VASP's mean charges of an element differed by 0.01 e in the median, and by about 0.3 e at most, in perchlorates, where our DFT code's match a calculation with all the electrons."}, "notes": ["Sites are numbered by element in the order of the structure's list, and are given only where an element's atoms differ by 0.05 e or more.", "A Bader charge is not an oxidation state: in a salt it's usually smaller, and in an alloy it also counts how the atoms share the space.", "Our own script averages the atoms' charges, and gives any maximum of the density on a bond between two like atoms of a non-metal or metalloid to those atoms.", "The remaining notes are on the crystal's structure and ground state.", "In a crystal of molecules, the gap in r²SCAN+rVV10 was typically 35 to 45% narrower than by G₀W₀ in our tests."], "values": {"mean_charges_e": {"C": 0.73, "H": 0.35, "O": -1.25, "N": -1.29}, "charges_of_unlike_sites_e": {"C1": 0.59, "C2": 0.61, "C3": 1.72, "C4": -0.01, "H1": 0.08, "H2": 0.64, "H3": 0.67, "H4": 0.04, "H5": 0.05, "H6": 0.63}, "mean_basin_volumes_Å3": {"C": 7.5, "H": 4.0, "O": 16.7, "N": 14.1}}, "structure": {"cell": {"a": 5.313, "b": 10.809, "c": 8.303, "beta": 98.2}, "sites": [["C", "4e", 0.0684, 0.0502, 0.1455], ["C", "4e", 0.1458, 0.5953, 0.4561], ["C", "4e", 0.1454, 0.1016, 0.3126], ["C", "4e", 0.3126, 0.6959, 0.4092], ["H", "4e", 0.2242, 0.7136, 0.9185], ["H", "4e", 0.2383, 0.1618, 0.7443], ["H", "4e", 0.2799, 0.0561, 0.5345], ["H", "4e", 0.345, 0.6859, 0.283], ["H", "4e", 0.4944, 0.6953, 0.4887], ["H", "4e", 0.4934, 0.082, 0.7672], ["O", "4e", 0.1183, 0.2113, 0.3445], ["O", "4e", 0.2402, 0.0188, 0.4179], ["O", "4e", 0.3193, 0.088, 0.7072], ["N", "4e", 0.2086, 0.5428, 0.6017]], "relaxed_in": "r²SCAN+rVV10", "starting_structure": "a measured one from the Crystallography Open Database"}, "ground_state": {"method": "r²SCAN+rVV10", "program": "our DFT code", "energy_above_hull_meV_per_atom": 162, "magnetic_order": "none"}, "notes_on_the_results": {"notes": ["The remaining notes are on the crystal's structure and ground state.", "Its volume ends 7% smaller than in the measured structure from which it began. The calculation leaves out thermal and zero-point expansion."]}, "run_times": {"this_property": ["Our DFT code, r²SCAN+rVV10 single point with Bader charges (56 atoms, 84 k-points): 14 s on 16 vCPUs (AMD EPYC)."]}}